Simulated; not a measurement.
{"formula": "MgCd3Te4", "space_group": "I-42m", "property": "point defect", "of": {"defect": "In on Cd's site", "site": ["Cd", "2b", 0, 0, 0.5]}, "method": {"name": "r²SCAN+rVV10 supercell at one k-point, searched from several starting structures in PBEsol, corrected for its size, and set against HSE06's band edges", "program": "VASP 6.6.1, with our DFT code for the band edges and the permittivity, and pydefect 0.10.1 for the correction", "known_error": "Twenty donors' levels were 0.15 eV from measured ones on average, but the seven deeper than 0.1 eV were 0.4 off and the worst 1.4; formation energies were 0.5 eV off for Schottky and Frenkel pairs, nearly all in halides, and a like calculation of neutral oxygen vacancies was 0.8 eV off."}, "notes": ["Only the nearest neighbours are listed, so longer bonds may be left out.", "The remaining notes are on the crystal's structure and ground state.", "The gap in r²SCAN+rVV10 is typically 20 to 30% too narrow, by our tests.", "With spin–orbit coupling a gap in r²SCAN+rVV10 is usually too narrow, so it needn't be nearer the real one than the gap without."], "caution": "Some of these results are doubtful; see the notes after them.", "structure": {"cell": {"a": 6.497, "c": 12.993}, "sites": [["Mg", "2a", 0, 0, 0], ["Cd", "2b", 0, 0, 0.5], ["Cd", "4d", 0, 0.5, 0.25], ["Te", "8i", 0.2472, 0.2472, 0.1237]], "relaxed_in": "r²SCAN+rVV10", "starting_structure": "a calculated one from the Alexandria database"}, "values": {"host_band_gap_eV": 2.01, "stable_charges": [1, 0], "further_charges_may_be_stable": true, "transition_levels": [{"charges": "+1/0", "above_valence_band_eV": null, "below_conduction_band_eV": null}], "formation_energy_with_fermi_level_at_valence_band_top_eV": {"+1": -0.92, "0": null, "-1": 2.83}, "formation_energy_with_fermi_level_in_mid_gap_eV": 0.09, "growth_for_these_energies": {"favours_the_defect": "most", "chemical_potentials_from_elements_at_0_K_eV": {"In": -0.01, "Cd": -0.16}, "in_equilibrium_with": ["solid MgTe from the Materials Project", "solid InTe (structure by analogy)"]}, "unpaired_electrons": {"+1": 0, "0": 1}}, "ground_state": {"method": "r²SCAN+rVV10", "program": "our DFT code", "energy_above_hull_meV_per_atom": 2, "magnetic_order": "none"}, "notes_on_the_results": {"notes": ["Charges from +1 to −1 were calculated, in a supercell of 48 atoms whose images lie 12.2 Å apart. There, at one mean-value k-point, away from Γ, VASP relaxed ten defect structures with PBEsol, and then, with r²SCAN+rVV10, the best at each charge that the defect held. A relaxation stops, often at its first step in the second functional, once it is predicted to gain under 4 meV more in the first or 8 meV in the second, and that gain is counted. One that runs out of steps may have up to 50 meV left. The size correction (after Kumagai and Oba) uses a static permittivity of 9.5. Of two sites it is on the one that is lowest at a charge of +1, by 0.00 eV in PBEsol. Its other charges were started only there, and on another site its levels may differ.", "Aligned by the mean electrostatic potential, HSE06's valence-band top lies 0.24 eV below r²SCAN+rVV10's, and its conduction-band bottom 0.14 eV above r²SCAN+rVV10's, whose gap is 1.63 eV with the supercell's settings. These values leave out spin–orbit coupling, which narrows the ground state's gap by 0.26 eV. Unless it is said below, a deep level stays put while those edges move, so its depth changes by that edge's shift.", "It isn't known whether the defect can turn negative.", "At a charge of +1, it has 4 Te at 2.83 Å, where Cd had 4 Te at 2.82 Å. At a charge of 0 the defect has the localised electron. 36% of its orbital is on one In, with 49% in all on four Te nearby. The In's 4 bonds to Te, of 2.83 Å, lengthen by 0.13 Å.", "At a charge of −1 it or the atoms near it can rearrange, but the best such structure that was found misses being stable by 0.03 eV where it comes nearest: it has 3 Te at 3.03 to 3.05 Å, 1 Mg at 3.17 Å and 2 Cd at 3.30 Å, where Cd had 4 Te at 2.82 Å (of which 1 Te is now 4.38 Å away), and lies 2.0 Å off the site.", "These energies put the crystal 2 meV per atom above its competing phases of other formulas, which is within the functional's error, so it is taken as level with them, which narrows the chemical potentials' range or fixes them.", "The following capture's numbers are only for information, and aren't settled, since the energy of one of its two charges isn't. At a charge of 0 the defect can capture a hole from the valence-band top, which frees 1.71 eV. The atoms then move, by 4.0 amu^½ Å in mass-weighted distance, and give 0.39 eV to phonons, so the emission peaks at 1.32 eV. Of that relaxation, 0.06 eV is the correction for the cell's size, mostly for the ions' polarisation beyond it. The motion and its forces are only those within the cell. By the forces that set off that motion, the phonons' mean energy is 16 meV, and so the Huang–Rhys factor is 25. That makes the band 0.18 eV wide at half its height in the cold, and 0.34 eV at 300 K. The two states' parabolas cross 1.1 eV up, which is the classical barrier to capture without light. Any error in HSE06's gap passes into these energies.", "At a charge of 0 the electron is loosely trapped. In our tests such ones came out up to 1.1 eV deeper than in HSE06, so that charge's energy and levels aren't settled.", "These numbers aren't settled, and are only for information. With the Fermi level at the valence-band top, the formation energy came out at 0.79 eV at a charge of 0. A localised carrier's energy is from an orbital of the distorted cell without it, and moves with its band edge from r²SCAN to HSE06. Counted from the valence-band top, the runs put the level (+1/0) at 1.71 eV.", "With the Fermi level less than 0.92 eV above the valence-band top its energy is below zero, so it would form until it had pushed the Fermi level back."]}, "run_times": {"this_property": ["Our DFT code, r²SCAN single point, 2 runs (8 atoms): 9 s (32 k-points) and 12 s (147 k-points) on 4 vCPUs (AMD EPYC).", "Our DFT code, r²SCAN single point with band energies, 3 runs (8 atoms): from 8 s (32 k-points, bands at 10 k-points) to 14 s (32 k-points, bands at 39 k-points) on 4 vCPUs (AMD EPYC), summing to 33 s.", "Our DFT code, HSE06 single point with band energies (8 atoms, 32 k-points, bands at 1 k-point): 45 s on 16 vCPUs (AMD EPYC).", "Our DFT code, r²SCAN DFPT Γ-point phonons, permittivity and Born charges with their ground state (8 atoms, 75 k-points, 7×7×7 k-mesh for the density and further k-points of its own for the field's response): 57 s on 16 vCPUs (AMD EPYC).", "pydefect, finite-size charge corrections, 14 runs: 2 to 3 s each on 4 vCPUs, summing to 30 s.", "Its runs, timed or not, include those on the perfect crystal, and any on an element, but not those behind its hull of competing phases."]}}